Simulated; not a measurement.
{"formula": "KLi2SbS4", "space_group": "I-42m", "property": "orbital make-up of the electronic states", "method": {"name": "r²SCAN, with Löwdin's projections of the states", "program": "our DFT code", "known_error": "In our tests on 61 crystals, our DFT code and VASP agreed within 0.05 eV on a centre and 1 point on a share nine times in ten, but another choice of orbitals often changes a share by 10 to 60% of itself, and typically moves a centre by 0.1 eV, or by 0.3 for an early metal's d and 0.7 for a metal's p."}, "notes": ["Our DFT code projects the states on free atoms' orbitals, made orthogonal by Löwdin's method, and our own script averages over energy, so counts and shares are approximate.", "A shell's centre is the mean energy of the middle 80% of its filled states, over all its element's atoms, and its marks are the means around their 10% and 90% points. Its count includes its share of the bonds, so a formally empty shell has one too.", "Energies are from the valence-band top, and states are counted down to −17 eV. A shell may have gaps between its marks, so its centre is a mean and needn't be a level. Weight in a distant band can pull a mark far out, and the centre too.", "The shares of the highest filled and the lowest empty state are means over any states that are degenerate with them. Those within 0.3 eV can differ, since a flatter band nearby can outweigh that state.", "The rest of the states lies in shells that aren't named, such as most elements' outer s, or in no orbital, as between the atoms. Most metals' empty p shells aren't projected on, so their neighbours' counts and shares take in part of that weight.", "These states are calculated without spin–orbit coupling, which would split Sb 5p.", "The remaining notes are on the crystal's structure and ground state.", "The gap in r²SCAN is typically 20 to 30% too narrow, by our tests."], "values": {"filled_shells": {"K 3p": {"electrons_per_atom": 6.0, "centre_eV": -12.17, "lower_mark_eV": -12.3, "upper_mark_eV": -11.6}, "Sb 5s": {"electrons_per_atom": 1.3, "centre_eV": -10.13, "lower_mark_eV": -13.5, "upper_mark_eV": -7.1}, "Sb 5p": {"electrons_per_atom": 2.5, "centre_eV": null, "lower_mark_eV": null, "upper_mark_eV": -2.7}, "S 3p": {"electrons_per_atom": 4.9, "centre_eV": -1.4, "lower_mark_eV": -3.9, "upper_mark_eV": -0.3}}, "shares_within_0.3_eV_of_the_valence_band_top_percent": {"S 3p": 98, "the rest": 2}, "shares_within_0.3_eV_of_the_conduction_band_bottom_percent": {"S 3p": 61, "Sb 5s": 29, "the rest": 10}, "shares_of_the_highest_filled_state_percent": {"S 3p": 99, "the rest": 1}, "shares_of_the_lowest_empty_state_percent": {"S 3p": 59, "Sb 5s": 28, "the rest": 13}}, "structure": {"cell": {"a": 6.725, "c": 8.49}, "sites": [["K", "2a", 0, 0, 0], ["Li", "4d", 0, 0.5, 0.25], ["Sb", "2b", 0, 0, 0.5], ["S", "8i", 0.2011, 0.2011, 0.3405]], "relaxed_in": "r²SCAN", "starting_structure": "a calculated one, made by putting other elements into a structure from the Materials Project or the Crystallography Open Database and relaxing it with the learned potential PET-OMat"}, "ground_state": {"method": "r²SCAN", "program": "our DFT code", "energy_above_hull_meV_per_atom": 0, "magnetic_order": "none"}, "notes_on_the_results": {"notes": ["Part of Sb 5p lies far down, among the s bands, which pull its lower mark down to −11.6 eV, and can pull its centre too, which comes out at −5.46 eV, so neither is given as a value.", "The highest energy at which K 3p holds most of the states is −12.09 eV, and the next band begins 0.35 eV above that."]}, "run_times": {"this_property": ["Our DFT code, r²SCAN single point with density of states (8 atoms, 6×6×6 k-mesh, 12×12×12 k-mesh for the density of states): 20 s on 16 vCPUs (Intel Xeon)."]}}